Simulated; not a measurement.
{"film": "amorphous In–Ge oxide (In:Ge = 5:1)", "defect": "one added H", "series": "Added H atoms in amorphous In–Ge oxide (In:Ge = 5:1), from site to site", "method": "Plane-wave PAW DFT in our DFT code, at the one k-point (¼, ¼, ¼) and at the film's own fixed lattice. r²SCAN found the structures, with the middle of a smooth cutoff at 330 eV in the searches and then at 540 eV. HSE06, DD-PBE0 and HISS are single points at those structures, at 510 eV. DD-PBE0 has 1/ε∞ = 0.26 of exact exchange, by the film's calculated ε∞, and HISS is a double range-separated hybrid. An even number of electrons was relaxed without spin, and then tested for a lower magnetic state in r²SCAN, but in the hybrids only at saddles with a narrow gap. \"HSE06, relaxed\" is no single point, but has each structure converged again in HSE06. At each charge DFT relaxed starting structures about the site, and for a full shell that stayed there a learned potential proposed more. The lowest form at the site was taken, which needn't be the lowest in the cell. Where hops were searched, it then settled, step by step, into any lower minimum that it reaches with its electrons kept, either over less than 0.2 eV or, if that minimum is no hop away, by a way no higher than its lowest hop. Values are for the settled form unless they say otherwise. H was searched throughout one sphere, of radius 3.5 Å about an O, so its forms lie at different places. At +1 it's a hydroxyl. At −1 it was searched as H⁻ on metal, and separately as a hydroxyl beside two electrons that metals trap within 4.2 Å of the H, and a level takes the lower of those in each method unless it says otherwise. That second search mostly began by drawing two metals together as the O between them made way, or by making room for a lone pair on any Sn, Sb or Ge. It had no learned potential, hops or settling, so how fast its form arises is unknown, and charge 0 wasn't started from it. A hop moves an O or H by over 1.5 Å to another site, or changes what an H is bonded to. It keeps any trapped electrons at every minimum and saddle on its way, and in r²SCAN has a barrier back of at least 0.15 eV. Its barrier is r²SCAN's highest saddle over the start, with no zero-point energy or correction for images. Where it has several, those within 0.1 eV of that one were tested too, and some lower ones, as where its prefactor is large. Its rate adds the waiting time over any of them that lengthens the wait by a quarter or more in some method. An untested one may still be the slowest. A rate is along that one way, and counts no time in any minimum but the start. A hop's end may fall further. A single hop may be undone, so these aren't the activation energies of diffusion. Climbing-image nudged elastic bands (NEBs) ran towards the likeliest neighbouring minima. A saddle was sought at each hump, and any that converged was relaxed down both sides, until saddles, or NEBs with no hump, joined the two ends, or a few rounds had run. The lowest hops found are given, with each sort of end in turn. Rates are from harmonic transition-state theory with quantum modes and no thermal expansion, times Skodje and Truhlar's tunnelling factor for a parabolic barrier. A prefactor is one saddle's rate divided by exp(−barrier/kT), so it includes the zero-point energy, which the barrier leaves out. Every method's rate has r²SCAN's prefactor, in which any other mode within 15 cm⁻¹ of zero counts as 15. The modes are the whole cell's, at the lower cutoff. Structures and charges are r²SCAN's. A metal counts as bonded to O and to H within 2.65 and 2.45 Å for In and 2.35 and 2.1 Å for Ge. A bond to O is broken or made if it passes that by 0.15 Å on both sides. Coordinates are in Å from the O, the vacant site, the H or the middle of two H.", "film's_making": "The film is modelled by 6 cubic and periodic cells of 155 atoms, with no surface and no hydrogen of their own. They're fully oxidised (In at +3, Ge at +4), so no cation dopes them, and they have no carriers. A learned potential cooled each from a melt, at 30 K/ps from 1,900 to 700 K, at no pressure. Its cations began mixed at random, and cells so small can't show whether they would separate. 1 more of this film's cells was dropped for beginning to crystallise. r²SCAN relaxed the cells to zero pressure, though a cube keeps a shear stress, mostly of 1 to 2 GPa, and aged them: it put a vacancy (neutral, and +2) or a proton at each O, or a hydride beside each metal atom, relaxed, undid that and relaxed again, and kept forms that were over 0.04 eV lower with no O–O or metal–metal bond. A wider search can still find lower ones. A sputtered or ALD film isn't made so, and its structure may differ.", "known_errors": "A random sample of defects was repeated, across some tens of amorphous oxides of In or Sn with various other cations. At the same structures, 55 r²SCAN barriers differed in VASP by 0.04 eV (root mean square; 5% of their mean). Against the RPA at the same structures, 227 barriers differed by 14% of their mean in r²SCAN, 8% in HSE06, 7% in DD-PBE0 and 18% in HISS (root mean squares). On average r²SCAN's were 7% lower, and HISS's 7% higher. The following tests are of the same methods in amorphous In–Ga–Zn oxides, and not in this film. At 34 sites r²SCAN's search was repeated with twice the effort and another seed. Of their 50 lowest barriers, 37 stayed within 0.05 eV. The rest moved by a median of 24%, and three several-fold, mostly as the defect began in another form. At the full cutoff and with opposite finite differences, 12 hops' r²SCAN prefactors moved by 0.08 of a decade (root mean square; 20%), but the harmonic approximation itself wasn't tested. Converged again in cells eight times as large, in r²SCAN at the lower cutoff, 61 barriers moved by 0.10 eV (root mean square; 12% of their mean), and most where the defect rearranges the film widely. Nine more had saddles whose filled level lay over r²SCAN's conduction edge or within 0.3 eV of it, and at least four of those ionised. Even with their electrons kept at the defect, the nine fell by 25% on average (17% in HSE06 at those structures), and two by over 75%. ", "lab_check": "Nothing that this method gives for defects in this film has been checked against measurements. Against six measured amorphous oxides with Sn or Mg, HSE06's gaps were on average 31% too narrow, and HISS's and DD-PBE0's 12 and 15% off (root mean squares). What follows is of the same method in oxides of In, Ga and Zn alone. We found no measurement of single hops in a film, or of H⁻'s, so only H⁺'s long-range diffusion was tested. For H⁺ in crystalline In₂O₃, HSE06's diffusivity at 450 °C was 6 times the measured one, within our bar of 30 times, but its activation energy was 44% (0.21 eV) too high, which misses our bar of 25%. In amorphous InGaZnO₄, HSE06's diffusivity (a geometric mean of eight cells) was off from four measured ones by a factor of 12 (from the logarithms' root mean square), within the bar of 30, being about 12 times too low at 100 °C and 19 times too high at 400. Its activation energy was 54% (0.44 eV) over the slope through those four, which misses the bar of 25%, and the other methods' were 46 to 68% over. The search was widened after the first comparison, in which HSE06 had a factor of 14 and 61%. The four are from one study, by way of a later paper's figure, of films rich in H whose ratio we took to be 1:1:1, and don't lie on one line: deuterium's slope up to 200 °C is 0.89 eV, and H's from 300 °C is 1.29. In crystalline ZnO, where we set no bar as measured slopes disagree, HSE06's diffusivity at 300 °C was about 85 times two measured ones, which traps may lower. Models of films' anneals and transistors' drift that were built on like calculations have missed their tests against measurements.", "cell": {"atoms": "In50 Ge10 O95", "side_Å": 12.62, "film's_density_g/cm³": 6.45}, "site": "cell 1, site 65, an O that was chosen at random, apart from its cell's others", "charges": [{"charge": "+1", "start": {"hydrogen_is": "a hydroxyl", "hydrogen": [{"nearest_O_Å": 0.989, "next_O_Å": 1.84, "between_those_O_Å": 2.83, "nearest_O's_metals": "In at 2.15 Å (5 O), In at 2.22 Å (6 O), In at 2.47 Å (6 O)", "Bader_charge_e": 0.6}]}, "search": "13 relaxations at neighbouring places, 24 NEBs and 30 saddles", "hops": [{"hop": "the proton moves to another O", "saddles_on_the_way": 2, "at_the_highest": "H turns on its O", "H_moves_Å": [3.28], "film's_change": {"furthest_move": "O by 0.41 Å", "bonds_made": "1 In–O"}, "saddle": {"its_unstable_mode_moves_most": "H", "hydrogen": [{"nearest_O_Å": 0.969, "next_O_Å": 2.11, "between_those_O_Å": 3.04, "nearest_O's_metals": "In at 2.08 Å (6 O), In at 2.14 Å (6 O)", "Bader_charge_e": 0.56}], "atoms_within_3.5_Å_of_the_moving_H_xyz": "H 0.00 0.00 0.00; O 0.58 -0.68 -0.38; O -1.51 0.90 1.18; In 0.16 2.18 0.75; In -0.66 -2.34 -0.13; O -0.15 2.09 -1.46; In 2.40 -0.86 0.74; O 2.12 1.63 0.22; O 1.40 -0.29 2.49; O -2.67 -1.66 -0.20; O 1.04 0.27 -3.13; In -3.31 0.38 0.01; O -0.08 -2.86 1.85; In 2.05 1.97 -1.93", "imaginary_wavenumber_cm⁻¹": 240}, "end": {"hydrogen_is": "a hydroxyl", "hydrogen": [{"nearest_O_Å": 0.973, "next_O_Å": 2.03, "between_those_O_Å": 2.68, "nearest_O's_metals": "In at 2.16 Å (6 O), In at 2.19 Å (6 O), In at 2.44 Å (6 O)", "Bader_charge_e": 0.58}]}, "end_over_the_start_eV": {"r²SCAN": 0.13, "HSE06": 0.11, "DD-PBE0": 0.11, "HISS": 0.1, "HSE06, relaxed": 0.11}, "barrier_eV": {"r²SCAN": 0.54, "HSE06": 0.58, "DD-PBE0": 0.59, "HISS": 0.73, "HSE06, relaxed": 0.57}, "barrier's_range_across_methods": {"eV": 0.19, "percent_of_their_mean": 32}, "zero-point_change_eV": -0.05, "rates": {"100 °C": {"prefactor_THz": 210.0, "log10_of_the_rate_per_second": {"r²SCAN": 7.0, "HSE06": 6.6, "DD-PBE0": 6.4, "HISS": 4.5, "HSE06, relaxed": 6.7}, "range_in_decades": 2.6, "H's_rate_over_D's": 1.2}, "250 °C": {"prefactor_THz": 190.0, "log10_of_the_rate_per_second": {"r²SCAN": 9.1, "HSE06": 8.7, "DD-PBE0": 8.6, "HISS": 7.2, "HSE06, relaxed": 8.8}, "range_in_decades": 1.8, "H's_rate_over_D's": 1.2}, "400 °C": {"prefactor_THz": 190.0, "log10_of_the_rate_per_second": {"r²SCAN": 10.2, "HSE06": 10.0, "DD-PBE0": 9.9, "HISS": 8.8, "HSE06, relaxed": 10.0}, "range_in_decades": 1.4, "H's_rate_over_D's": 1.2}}}, {"hop": "the proton moves to another O", "saddles_on_the_way": 3, "H_moves_Å": [3.35], "film's_change": {"furthest_move": "O by 0.74 Å", "move_over_0.5_Å": "3 O and 2 In", "bonds_broken": "4 In–O", "bonds_made": "3 In–O and 1 Ge–O"}, "saddle": {"its_unstable_mode_moves_most": "H", "hydrogen": [{"nearest_O_Å": 1.226, "next_O_Å": 1.23, "between_those_O_Å": 2.41, "nearest_O's_metals": "In at 2.12 Å (5 O), In at 2.13 Å (6 O), In at 2.47 Å (6 O)", "Bader_charge_e": 0.61}], "atoms_within_3.5_Å_of_the_moving_H_xyz": "H 0.00 0.00 0.00; O 0.36 -0.89 0.77; O -0.34 1.11 -0.39; In -0.07 1.29 1.85; O 0.87 -0.33 -2.15; In 1.80 1.53 -0.95; In -1.06 0.67 -2.42; O 1.92 1.82 1.19; In -0.88 -2.62 0.90; O -1.93 0.41 2.33; In 2.12 -1.56 1.73; O -1.32 -2.52 -1.52; In 0.72 -2.48 -2.10", "imaginary_wavenumber_cm⁻¹": 1011}, "end": {"hydrogen_is": "a hydroxyl", "hydrogen": [{"nearest_O_Å": 0.967, "next_O_Å": 2.56, "between_those_O_Å": 2.95, "nearest_O's_metals": "In at 2.25 Å (6 O), In at 2.29 Å (6 O), In at 2.40 Å (5 O)", "Bader_charge_e": 0.55}]}, "end_over_the_start_eV": {"r²SCAN": 0.32, "HSE06": 0.31, "DD-PBE0": 0.32, "HISS": 0.4, "HSE06, relaxed": 0.29}, "barrier_eV": {"r²SCAN": 0.67, "HSE06": 0.71, "DD-PBE0": 0.72, "HISS": 0.81, "HSE06, relaxed": 0.7}, "barrier's_range_across_methods": {"eV": 0.15, "percent_of_their_mean": 20}, "zero-point_change_eV": -0.15, "other_saddles_that_slow_it": [{"over_r²SCAN's_highest_eV": {"r²SCAN": -0.01, "HSE06": -0.03, "DD-PBE0": -0.04, "HISS": -0.06}, "imaginary_wavenumber_cm⁻¹": 219, "zero-point_change_eV": -0.05, "prefactor_THz": {"100 °C": 44.0, "250 °C": 40.0, "400 °C": 39.0}}, {"over_r²SCAN's_highest_eV": {"r²SCAN": -0.08, "HSE06": -0.1, "DD-PBE0": -0.1, "HISS": -0.1}, "imaginary_wavenumber_cm⁻¹": 52, "zero-point_change_eV": -0.04, "prefactor_THz": {"100 °C": 30.0, "250 °C": 26.0, "400 °C": 24.0}}], "rates": {"100 °C": {"prefactor_THz": 1400.0, "log10_of_the_rate_per_second": {"r²SCAN": 4.7, "HSE06": 4.4, "DD-PBE0": 4.3, "HISS": 3.2, "HSE06, relaxed": 4.6}, "range_in_decades": 1.4, "H's_rate_over_D's": 1.3}, "250 °C": {"prefactor_THz": 500.0, "log10_of_the_rate_per_second": {"r²SCAN": 7.1, "HSE06": 6.9, "DD-PBE0": 6.8, "HISS": 6.0, "HSE06, relaxed": 7.0}, "range_in_decades": 1.1, "H's_rate_over_D's": 1.3}, "400 °C": {"prefactor_THz": 290.0, "log10_of_the_rate_per_second": {"r²SCAN": 8.5, "HSE06": 8.3, "DD-PBE0": 8.2, "HISS": 7.6, "HSE06, relaxed": 8.4}, "range_in_decades": 0.9, "H's_rate_over_D's": 1.2}}, "notes": ["Its rates, and H's over D's (in r²SCAN), count the other saddles given too, while the barrier and the prefactor beside them are those of r²SCAN's highest alone. A height over it is from single points at both saddles, as the search left them, with spin tested only at a narrow gap. Relaxed HSE06 takes HSE06's."]}, {"hop": "the proton moves to another O", "saddles_on_the_way": 2, "H_moves_Å": [3.07], "film's_change": {"furthest_move": "O by 0.44 Å", "bonds_made": "1 In–O and 1 Ge–O"}, "saddle": {"its_unstable_mode_moves_most": "H", "hydrogen": [{"nearest_O_Å": 1.228, "next_O_Å": 1.24, "between_those_O_Å": 2.44, "nearest_O's_metals": "In at 2.21 Å (5 O), In at 2.26 Å (6 O), In at 2.28 Å (5 O)", "Bader_charge_e": 0.59}], "atoms_within_3.5_Å_of_the_moving_H_xyz": "H 0.00 0.00 0.00; O -0.91 0.71 0.42; O 0.95 -0.40 -0.69; In 0.78 2.07 -0.18; In -0.08 -2.23 -0.94; O 2.10 -0.39 1.84; O -2.13 -1.69 -0.95; In -2.82 0.32 -0.77; In -1.57 0.42 2.51; In 2.82 -1.15 0.01; O 0.53 -2.89 1.05; O 0.43 2.10 -2.29", "imaginary_wavenumber_cm⁻¹": 1065}, "end": {"hydrogen_is": "a hydroxyl", "hydrogen": [{"nearest_O_Å": 0.971, "next_O_Å": 2.15, "between_those_O_Å": 2.87, "nearest_O's_metals": "In at 2.25 Å (5 O), In at 2.34 Å (5 O), In at 2.36 Å (6 O)", "Bader_charge_e": 0.56}]}, "end_over_the_start_eV": {"r²SCAN": 0.37, "HSE06": 0.33, "DD-PBE0": 0.34, "HISS": 0.36, "HSE06, relaxed": 0.32}, "barrier_eV": {"r²SCAN": 0.72, "HSE06": 0.71, "DD-PBE0": 0.72, "HISS": 0.79, "HSE06, relaxed": 0.72}, "barrier's_range_across_methods": {"eV": 0.07, "percent_of_their_mean": 10}, "zero-point_change_eV": -0.13, "other_saddles_that_slow_it": [{"over_r²SCAN's_highest_eV": {"r²SCAN": -0.18, "HSE06": -0.14, "DD-PBE0": -0.14, "HISS": -0.05}, "imaginary_wavenumber_cm⁻¹": 240, "zero-point_change_eV": -0.05, "prefactor_THz": {"100 °C": 210.0, "250 °C": 190.0, "400 °C": 190.0}}], "rates": {"100 °C": {"prefactor_THz": 1700.0, "log10_of_the_rate_per_second": {"r²SCAN": 5.5, "HSE06": 5.6, "DD-PBE0": 5.4, "HISS": 4.2, "HSE06, relaxed": 5.4}, "range_in_decades": 1.3, "H's_rate_over_D's": 5.4}, "250 °C": {"prefactor_THz": 440.0, "log10_of_the_rate_per_second": {"r²SCAN": 7.7, "HSE06": 7.7, "DD-PBE0": 7.6, "HISS": 6.9, "HSE06, relaxed": 7.6}, "range_in_decades": 0.9, "H's_rate_over_D's": 3.1}, "400 °C": {"prefactor_THz": 230.0, "log10_of_the_rate_per_second": {"r²SCAN": 8.9, "HSE06": 9.0, "DD-PBE0": 8.9, "HISS": 8.3, "HSE06, relaxed": 8.9}, "range_in_decades": 0.7, "H's_rate_over_D's": 2.4}}, "notes": ["Its rates, and H's over D's (in r²SCAN), count the other saddle given too, while the barrier and the prefactor beside them are those of r²SCAN's highest alone. A height over it is from single points at both saddles, as the search left them, with spin tested only at a narrow gap. Relaxed HSE06 takes HSE06's."]}]}, {"charge": "−1", "start": {"hydrogen_is": "H on metal", "hydrogen": [{"nearest_O_Å": 2.555, "its_metals": "In at 1.85 Å (4 O), In at 1.98 Å (5 O)", "Bader_charge_e": -0.44}]}, "search": "22 relaxations at neighbouring places, 10 NEBs and 16 saddles", "ionising": "It can give electrons to the conduction band, as it becomes a hydroxyl. In r²SCAN the lowest such way found has its top 0.74 eV over the start. That is only an upper bound, and has no rate, since the band lies well over its true edge at this k-point.", "hops": [{"hop": "H moves among the metals", "saddles_on_the_way": 1, "H_moves_Å": [1.86], "film's_change": {"furthest_move": "O by 1.56 Å", "move_over_0.5_Å": "4 O and 1 In", "bonds_broken": "6 In–O and 1 Ge–O", "bonds_made": "4 In–O"}, "saddle": {"its_unstable_mode_moves_most": "H", "hydrogen": [{"nearest_O_Å": 2.462, "its_metals": "In at 1.85 Å (5 O)", "Bader_charge_e": -0.46}], "atoms_within_3.5_Å_of_the_moving_H_xyz": "H 0.00 0.00 0.00; In 1.03 1.39 0.66; O 0.09 -2.45 -0.20; In 1.89 -1.43 -0.80; O 2.46 -0.24 0.89; O -0.83 2.48 0.39; O -2.58 -0.54 -0.88; In -2.26 1.56 -0.77; O 1.63 1.97 -1.29; O -2.02 -1.04 2.06; In -0.47 -2.44 1.83; O 0.41 1.63 2.74; O -1.31 1.40 -2.64; O 1.49 -0.80 -2.87; In -1.71 0.98 2.72; In -1.70 -2.56 -1.39; Ge -3.28 -0.93 0.73; In 0.90 1.28 -3.12", "imaginary_wavenumber_cm⁻¹": 128}, "end": {"hydrogen_is": "H on metal", "hydrogen": [{"nearest_O_Å": 2.495, "its_metals": "In at 1.96 Å (6 O), In at 2.04 Å (5 O)", "Bader_charge_e": -0.49}]}, "end_over_the_start_eV": {"r²SCAN": 0.04, "HSE06": 0.1, "DD-PBE0": 0.1, "HISS": 0.1, "HSE06, relaxed": 0.11}, "barrier_eV": {"r²SCAN": 0.42, "HSE06": 0.48, "DD-PBE0": 0.48, "HISS": 0.55, "HSE06, relaxed": 0.48}, "barrier's_range_across_methods": {"eV": 0.13, "percent_of_their_mean": 26}, "zero-point_change_eV": -0.07, "rates": {"100 °C": {"prefactor_THz": 180.0, "log10_of_the_rate_per_second": {"r²SCAN": 8.6, "HSE06": 7.8, "DD-PBE0": 7.7, "HISS": 6.9, "HSE06, relaxed": 7.7}, "range_in_decades": 1.7, "H's_rate_over_D's": 1.2}, "250 °C": {"prefactor_THz": 140.0, "log10_of_the_rate_per_second": {"r²SCAN": 10.1, "HSE06": 9.5, "DD-PBE0": 9.5, "HISS": 8.9, "HSE06, relaxed": 9.5}, "range_in_decades": 1.2, "H's_rate_over_D's": 1.2}, "400 °C": {"prefactor_THz": 130.0, "log10_of_the_rate_per_second": {"r²SCAN": 11.0, "HSE06": 10.5, "DD-PBE0": 10.5, "HISS": 10.0, "HSE06, relaxed": 10.5}, "range_in_decades": 0.9, "H's_rate_over_D's": 1.2}}}, {"hop": "H moves among the metals", "saddles_on_the_way": 1, "H_moves_Å": [3.74], "film's_change": {"furthest_move": "O by 1.56 Å", "move_over_0.5_Å": "3 O", "bonds_broken": "3 In–O", "bonds_made": "3 In–O"}, "saddle": {"its_unstable_mode_moves_most": "H", "hydrogen": [{"nearest_O_Å": 2.331, "its_metals": "In at 2.00 Å (5 O), In at 2.00 Å (4 O), In at 2.33 Å (5 O)", "Bader_charge_e": -0.43}], "atoms_within_3.5_Å_of_the_moving_H_xyz": "H 0.00 0.00 0.00; In 0.26 1.13 -1.63; In -1.84 0.11 0.79; In 1.62 0.74 1.49; O 2.05 -0.99 0.49; O -1.80 0.80 -1.25; O -0.38 0.78 2.27; O 0.84 -0.95 -2.35; O 0.96 2.51 0.52; O -2.68 -1.80 0.74; O 0.15 -3.29 -0.33; In 2.53 -1.72 -1.42; In -0.52 -2.54 -2.26", "imaginary_wavenumber_cm⁻¹": 133}, "end": {"hydrogen_is": "H on metal", "hydrogen": [{"nearest_O_Å": 2.425, "its_metals": "In at 1.80 Å (5 O), In at 2.25 Å (5 O)", "Bader_charge_e": -0.41}]}, "end_over_the_start_eV": {"r²SCAN": 0.21, "HSE06": 0.15, "DD-PBE0": 0.15, "HISS": 0.11, "HSE06, relaxed": 0.17}, "barrier_eV": {"r²SCAN": 1.09, "HSE06": 1.16, "DD-PBE0": 1.18, "HISS": 1.32, "HSE06, relaxed": 1.17}, "barrier's_range_across_methods": {"eV": 0.23, "percent_of_their_mean": 20}, "zero-point_change_eV": -0.08, "rates": {"100 °C": {"prefactor_THz": 660.0, "log10_of_the_rate_per_second": {"r²SCAN": 0.1, "HSE06": -0.9, "DD-PBE0": -1.1, "HISS": -3.1, "HSE06, relaxed": -1.0}, "range_in_decades": 3.1, "H's_rate_over_D's": 1.1}, "250 °C": {"prefactor_THz": 500.0, "log10_of_the_rate_per_second": {"r²SCAN": 4.2, "HSE06": 3.5, "DD-PBE0": 3.4, "HISS": 1.9, "HSE06, relaxed": 3.4}, "range_in_decades": 2.2, "H's_rate_over_D's": 1.1}, "400 °C": {"prefactor_THz": 450.0, "log10_of_the_rate_per_second": {"r²SCAN": 6.5, "HSE06": 5.9, "DD-PBE0": 5.8, "HISS": 4.7, "HSE06, relaxed": 5.9}, "range_in_decades": 1.7, "H's_rate_over_D's": 1.1}}}]}], "note_on_the_runs": "A run of rough relaxations has up to four, with the time of all and the steps of the longest.", "run_times": ["rough r²SCAN relaxations of a search, in our DFT code, 10 runs (156 atoms): 102 to 1,483 s each on 4 vCPUs (AMD EPYC, Intel Xeon).", "rough r²SCAN bands, with their saddles and descents, in our DFT code, 34 runs (156 atoms): 316 to 4,840 s each on 4 vCPUs (AMD EPYC, Intel Xeon).", "r²SCAN saddle search and single point, in our DFT code, 6 runs (156 atoms): 282 to 704 s each on 8 vCPUs (AMD EPYC, Intel Xeon).", "single points in HSE06, DD-PBE0, HISS, with the search for lower states, in our DFT code, 10 runs (156 atoms): 35 to 54 s each on one H100.", "HSE06 saddle search and single point, in our DFT code, 5 runs (156 atoms): 27 to 45 s each on one H100.", "r²SCAN relaxation and single point, in our DFT code, 5 runs (156 atoms): 171 to 515 s each on 8 vCPUs (AMD EPYC, Intel Xeon).", "HSE06 relaxation and single point, in our DFT code, 5 runs (156 atoms): 22 to 33 s each on one H100.", "the whole cell's rough r²SCAN force constants, by finite differences, in our DFT code, 10 runs (156 atoms): 154 to 193 s each on one H100.", "single points in r²SCAN, HSE06, DD-PBE0, HISS, with the search for lower states, in our DFT code, 6 runs (156 atoms): 40 to 76 s each on one H100."]}